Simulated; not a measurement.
{"formula": "TbCu3Fe4O12", "space_group": "Im-3", "property": "band gap", "method": {"name": "HSE06, without phonons or spin–orbit coupling", "program": "our DFT code", "known_error": "In our tests on 44 magnetic insulators of 3d metals, HSE06 missed the measured gap, mostly an edge of absorption, by 0.7 eV on average, and was usually too wide."}, "notes": ["Whether the gap is direct is judged in the zone of the magnetic cell, which is twice as large as the crystal's primitive cell and folds its bands.", "Real 4f levels can lie within the gap, and absorb light below it.", "The remaining notes are on the crystal's structure and ground state.", "The measured crystal that matches it was made under high pressure, and may be only metastable at normal pressure.", "Tb is calculated as trivalent, with its 4f electrons held in the core, so their moment and levels are left out. Its PAW file is pslibrary's, regenerated with an added f projector that was set by agreement with VASP.", "r²SCAN+U can choose the wrong magnetic order, or give one to a crystal that really has none."], "structure": {"cell": {"a": 7.367}, "sites": [["Tb", "2a", 0, 0, 0], ["Cu", "6b", 0, 0.5, 0.5], ["Fe", "8c", 0.25, 0.25, 0.25], ["O", "24g", 0, 0.1649, 0.3086]], "relaxed_in": "r²SCAN+U (U = 2.5 eV on Fe)", "starting_structure": "a measured one from the Crystallography Open Database"}, "values": {"band_gap_eV": 2.07, "gap_type": "direct", "least_direct_gap_eV": 2.07, "sizes_of_the_largest_moments_within_atomic_spheres_μB": {"Fe": 3.97}}, "ground_state": {"method": "r²SCAN+U", "program": "our DFT code", "energy_above_hull_meV_per_atom": 19, "band_gap_eV": 0.97, "magnetic_order_without_4f_moments": "antiferromagnetic"}, "notes_on_the_results": {"notes": ["The remaining notes are on the crystal's structure and ground state.", "r²SCAN binds monovalent Cu in oxides too weakly against divalent Cu and the metal, by about 0.1 eV for each Cu atom in our test against measurement. So it makes Cu₂O unstable against CuO and Cu, though the real one is stable. Tb's filled 4f level can really lie above the anions' bands, and narrow the gap greatly. Tb₂O₃'s measured optical gap is 3.8 eV (quoted by Gillen et al., arXiv:1208.0503), while in our test HSE06 gave 5.1 with Tb's 4f shell frozen."]}, "run_times": {"this_property": ["Our DFT code, HSE06 single point with band energies (40 atoms, 3×3×3 k-mesh, bands at 4 k-points, spin-polarised): 6.4 min on 32 vCPUs (AMD EPYC)."]}}